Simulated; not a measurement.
{"subject": "Segregation of C as an interstitial to the Σ3 (112)[1-10] symmetric tilt boundary of RhAl (CsCl type)", "series": ["Guests as interstitials at the Σ3 (112)[1-10] symmetric tilt boundary of RhAl (CsCl type), in which the guest changes", "C as an interstitial at the grain boundaries of RhAl (CsCl type), in which the boundary changes"], "method": "Plane-wave PAW r²SCAN, at a cutoff of 450 eV, with no spin–orbit coupling, zero-point energy or entropy. The periodic cell has 192 sites and one guest for every 0.87 nm² of the boundary, 9.9 Å from its images. Its size is fixed, and its second boundary, whose atoms are held, is 14.8 Å away. The learned potential PET-MAD proposed forms at the boundary from 63 starts. r²SCAN relaxed 6 of those forms, mostly the likeliest to be lowest. The perfect crystal, in a cell of 128 sites, was searched likewise. Throughout, the perfect crystal included, the guest is an added atom. It may prefer another sort of site, which isn't compared here. A guest beside a vacancy wasn't tried, and a large one may lie lower there. Relaxations ran to 0.015 eV/Å, looser than the program's default, on 4 k-points with a Gaussian smearing of 0.25 eV. Each energy is a single point on 22 k-points, at a smearing of 0.15 eV, with a search for lower electronic states, extrapolated to no smearing. In those the program solves a few k-points and interpolates to the rest, which isn't its default, and the search's trials take a coarser mesh. The other cells' meshes are about as dense. The other methods are such single points on r²SCAN's lowest structures, scaled to their own volume of RhAl: PBEsol (390 eV, lengths × 0.9977) and RPBE (390 eV, lengths × 1.0142). Neighbours are an element's atoms up to 1.25 times as far as its nearest. A segregation energy is a form's energy less that of the guest's lowest form in the perfect crystal, so a negative one means that the boundary binds it. Whether the guest would dissolve or precipitate isn't tested.", "known_errors": "In our tests on 6 cases in conducting compounds, twice the area moved the lowest segregation energy by 0.03 eV on average (3% of the mean size, and at most 0.05 eV), and the change in the work of separation by 0.02 eV on average (2% of the mean size, and at most 0.03 eV). Harder searches on other potentials found a form over 0.05 eV lower, in the bulk or at the boundary, in 1 of 20 random cases, and on the faces in 1 of 20. The wider cells were of NiAl, RuAl and TiN, the searches were in those, ZrN and TaN, and neither had a silicide or an antisite. An added guest in a conducting compound has many forms. ", "lab_check": "Too few measurements could be compared to pass or fail our segregation energies in conducting compounds. Against the only one, a loosely measured free energy in NiAl, r²SCAN bound the guest too strongly, by 438% of the measured size.", "clean_boundary": {"method": "r²SCAN", "crystal": "CsCl type", "sigma": 3, "disorientation_deg": 60.0, "energy_J_m2": 0.646, "excess_volume_A": 0.18, "work_of_separation_J_m2": 3.93, "roomiest_hole_radius_A": 1.9, "roomiest_hole_radius_in_the_bulk_A": 1.67, "repeat_in_coincidence_cells": 1, "found_by": "A search of 1,212 trials on interatomic potentials, ranked by the learned PET-MAD, varied the grains' slide, the boundary's number of atoms and its repeat, at the crystal's composition. r²SCAN relaxed the lowest candidates, and this is the lowest of those that ended soundly, or the simplest that ties with it."}, "in_the_perfect_crystal": [{"form": "interstitial", "r²SCAN": {"nearest_site_of_the_clean_cell_A": 1.49, "guest_to_neighbours_A": {"Al": [1.85, 1.85], "Rh": [2.13, 2.13, 2.13, 2.13]}, "guest_Voronoi_volume_A3": 8.4, "largest_move_of_the_host_A": 0.36, "guest_Bader_charge_e": -1.79}}, {"form": "interstitial", "r²SCAN": {"nearest_site_of_the_clean_cell_A": 1.49, "guest_to_neighbours_A": {"Rh": [1.88, 1.88], "Al": [2.1, 2.1, 2.1, 2.1]}, "guest_Voronoi_volume_A3": 8.2, "largest_move_of_the_host_A": 0.39, "guest_Bader_charge_e": -2.07, "above_the_lowest_eV": 0.41}}], "at_the_boundary": [{"form": "interstitial, on the plane", "such_places_per_nm2": 4.6, "r²SCAN": {"nearest_site_of_the_clean_cell_A": 1.84, "guest_to_neighbours_A": {"Rh": [1.96, 1.96], "Al": [1.98, 1.98, 2.22, 2.22]}, "guest_Voronoi_volume_A3": 8.7, "largest_move_of_the_host_A": 0.15, "guest_Bader_charge_e": -2.08, "segregation_energy_eV": -2.05}}, {"form": "interstitial, on the plane", "such_places_per_nm2": 4.6, "r²SCAN": {"nearest_site_of_the_clean_cell_A": 1.74, "guest_to_neighbours_A": {"Al": [1.93, 1.93], "Rh": [1.99, 1.99, 2.31, 2.32]}, "guest_Voronoi_volume_A3": 8.9, "largest_move_of_the_host_A": 0.22, "guest_Bader_charge_e": -1.69, "segregation_energy_eV": -1.79}}, {"form": "interstitial, 1.2 Å from the plane", "such_places_per_nm2": 9.2, "r²SCAN": {"nearest_site_of_the_clean_cell_A": 1.5, "guest_to_neighbours_A": {"Al": [1.88, 1.88], "Rh": [2.1, 2.12, 2.12, 2.18]}, "guest_Voronoi_volume_A3": 8.6, "largest_move_of_the_host_A": 0.38, "guest_Bader_charge_e": -1.77, "segregation_energy_eV": -0.98}}, {"form": "interstitial, 1.8 Å from the plane", "such_places_per_nm2": 18.41, "r²SCAN": {"nearest_site_of_the_clean_cell_A": 1.39, "guest_to_neighbours_A": {"Al": [1.85, 1.86], "Rh": [2.08, 2.13, 2.14, 2.27]}, "guest_Voronoi_volume_A3": 8.7, "largest_move_of_the_host_A": 0.47, "guest_Bader_charge_e": -1.78, "segregation_energy_eV": -0.54}}, {"form": "interstitial, 1.0 Å from the plane", "such_places_per_nm2": 9.2, "r²SCAN": {"nearest_site_of_the_clean_cell_A": 1.56, "guest_to_neighbours_A": {"Rh": [1.93, 1.93], "Al": [1.94, 2.15, 2.15, 2.38]}, "guest_Voronoi_volume_A3": 9.0, "largest_move_of_the_host_A": 0.38, "guest_Bader_charge_e": -1.96, "segregation_energy_eV": -0.46}}, {"form": "interstitial, 1.6 Å from the plane", "such_places_per_nm2": 18.41, "r²SCAN": {"nearest_site_of_the_clean_cell_A": 1.45, "guest_to_neighbours_A": {"Rh": [1.87, 1.91], "Al": [2.01, 2.1, 2.16, 2.36]}, "guest_Voronoi_volume_A3": 8.9, "largest_move_of_the_host_A": 0.43, "guest_Bader_charge_e": -1.84, "segregation_energy_eV": -0.24}}], "lowest_form": {"segregation_energy_eV": {"r²SCAN": -2.05, "PBEsol": -1.91, "RPBE": -1.82}, "agreement": "The methods agree on the sign. In r²SCAN, PBEsol and RPBE the boundary binds the guest. They span 0.23 eV, or 11% of the largest."}, "cohesion": {"method": "The cell is parted at the weakest cut that was found for the clean boundary (others may be as weak) by 13 Å of vacuum, with a dipole correction, and relaxed. The change in the work of separation is the guest's energy on the faces less that in its lowest form at the boundary (Rice and Wang's measure), so a positive one strengthens it and a negative one embrittles it. This is ideal brittle parting, with no plasticity, and it matters only as far as the guest gathers there. r²SCAN relaxed 4 of the potential's forms on the faces.", "lab_check": "Too few measurements could be compared to pass or fail our changes to cohesion in conducting compounds. r²SCAN had the right sign for 0 of 2 guests that mechanical tests find to strengthen NiAl's boundaries, or for 2 of 2 with the guest left where the cut finds it. No other compound was checked.", "with_the_guest_in_its_lowest_form_on_or_just_under_either_face": {"form": "added, 0.4 Å beyond the outermost plane of a face that ends in Al and Rh", "r²SCAN": {"guest_to_neighbours_A": {"Rh": [1.92, 1.92, 2.11], "Al": [2.1]}, "largest_move_of_the_host_A": 0.28, "guest_Bader_charge_e": -0.76, "change_in_work_function_eV": 0.14, "segregation_energy_eV": -3.12}, "change_in_work_of_separation_eV_per_guest": {"r²SCAN": -1.07, "PBEsol": -1.16, "RPBE": -0.92}, "at_this_coverage": {"r²SCAN": {"J_m2": -0.2, "percent_of_the_clean_work": -5.0}}, "agreement": "The methods agree on the sign. In r²SCAN, PBEsol and RPBE it lowers the work of separation of the boundary. They span 0.24 eV, or 21% of the largest."}, "with_the_guest_left_where_that_cut_finds_it": {"form": "added, 1.4 Å beyond the outermost plane of a face that ends in Al and Rh", "r²SCAN": {"guest_to_neighbours_A": {"Rh": [1.77], "Al": [1.98]}, "largest_move_of_the_host_A": 0.21, "guest_Bader_charge_e": -0.87, "change_in_work_function_eV": 0.49, "segregation_energy_eV": -2.14}, "change_in_work_of_separation_eV_per_guest": {"r²SCAN": -0.09, "PBEsol": 0.06, "RPBE": -0.08}, "at_this_coverage": {"r²SCAN": {"J_m2": -0.02, "percent_of_the_clean_work": -0.4}}, "agreement": "The methods disagree on the sign. In r²SCAN and RPBE it lowers the work of this parting, which isn't the easiest. In PBEsol it raises the work of this parting, which isn't the easiest. They span 0.15 eV, or 167% of the largest."}}, "structure": {"about": "The lowest form at the boundary, relaxed in r²SCAN, in Å, from the guest outwards. The boundary is normal to z.", "cell": [[8.425, 5.159, 0.0], [-8.425, 5.159, 0.0], [0.0, 0.0, 29.547]], "atoms": "C 0.00 0.00 0.00; Rh 0.00 1.29 -1.48; Rh 0.00 1.29 1.48; Al 0.00 -1.47 1.33; Al 0.00 -1.47 -1.33; Al 2.19 0.31 0.00; Al -2.20 0.31 0.00; Rh 2.23 -2.31 0.00; Rh -2.23 -2.31 0.00; Rh 2.09 -0.49 2.53; Rh 2.09 -0.49 -2.53; Rh -2.10 -0.49 -2.53; Rh -2.10 -0.49 2.53; Rh 2.12 2.93 0.00; Rh -2.12 2.93 0.00; Al 0.00 0.38 3.78; Al 0.00 0.38 -3.78; Al 2.12 2.11 2.51; Al 2.12 2.11 -2.51; Al -2.13 2.11 -2.51; Al -2.13 2.11 2.51; Al 0.00 3.80 -1.36; Al 0.00 3.80 1.35; Rh 0.00 -3.95 1.38; Rh 0.00 -3.95 -1.38; Rh 0.00 -2.19 3.78; Rh 0.00 -2.19 -3.78; Al 2.11 -3.07 2.49; Al 2.11 -3.07 -2.49; Al -2.11 -3.06 2.49; Al -2.11 -3.07 -2.49; Rh 4.20 1.21 1.39; Rh 4.20 1.21 -1.39; Rh -4.20 1.22 -1.39; Rh -4.20 1.22 1.39; Al 4.22 -1.38 1.35; Al 4.22 -1.38 -1.35; Al -4.22 -1.38 1.35; Al -4.22 -1.38 -1.35; Rh 0.00 2.99 -3.80; Rh 0.00 2.99 3.80; Rh 2.10 1.25 4.98; Rh 2.10 1.25 -4.98; Al 2.10 -1.33 4.96; Al 2.10 -1.33 -4.96; Al -2.11 -1.33 4.96; Al -2.11 -1.33 -4.96; Rh -2.11 1.25 4.98; Rh -2.11 1.25 -4.98; Al 4.20 0.38 3.74; Al 4.20 0.38 -3.74; Al -4.21 0.38 3.74; Al -4.21 0.38 -3.74; Al 0.00 -4.78 3.74; Al 0.00 -4.78 -3.74; Rh 4.21 -2.19 3.79; Rh 4.21 -2.19 -3.79; Rh -4.21 -2.19 -3.79; Rh -4.21 -2.19 3.79; Rh -0.01 -0.47 6.19; Rh 0.00 -0.47 -6.19; Al 6.32 0.33 0.00; Al -6.32 0.33 0.00; Al 0.00 2.12 6.19; Al 0.00 2.12 -6.19; Al 2.10 3.83 4.96; Al 2.10 3.83 -4.96; Al -2.11 3.83 -4.96; Al -2.11 3.83 4.96; Rh 6.31 -0.50 2.52; Rh 6.31 -0.50 -2.52; Rh -6.31 -0.50 -2.52; Rh -6.31 -0.50 2.52; Al 0.00 -3.05 6.18; Al 0.00 -3.05 -6.18; Rh 4.21 -0.46 6.19; Rh 4.21 -0.46 -6.19; Rh -4.22 -0.46 6.19; Rh -4.22 -0.46 -6.19; Al 2.10 0.40 7.40; Al 2.10 0.40 -7.40; Al -2.11 0.40 7.40; Al -2.11 0.40 -7.40; Rh 0.00 4.70 6.19; Rh 0.00 4.70 -6.19; Al 4.21 2.11 6.19; Al 4.21 2.11 -6.19; Al -4.22 2.11 -6.19; Al -4.22 2.11 6.19; Rh 2.10 -2.18 7.40; Rh 2.10 -2.18 -7.40; Rh -2.11 -2.18 7.40; Rh -2.11 -2.18 -7.40; Rh 6.32 1.25 4.96; Rh 6.32 1.25 -4.96; Rh -6.32 1.25 4.96; Rh -6.32 1.25 -4.96; Rh 2.10 2.98 7.40; Rh 2.10 2.98 -7.40; Rh -2.11 2.98 7.40; Rh -2.11 2.98 -7.40; Rh -0.01 1.26 8.61; Rh -0.01 1.26 -8.61; Al -0.01 -1.32 8.61; Al -0.01 -1.32 -8.61; Al -0.01 3.84 8.61; Al -0.01 3.84 -8.61; Rh -0.01 -3.90 8.60; Rh -0.01 -3.90 -8.61; Rh 4.21 1.26 8.61; Rh 4.21 1.26 -8.61; Rh -4.22 1.26 8.61; Rh -4.22 1.26 -8.61; Al 4.21 -1.32 8.61; Al 4.21 -1.32 -8.61; Al -4.22 -1.32 8.61; Al -4.22 -1.32 -8.61; Al 6.31 0.40 7.40; Al 6.31 0.40 -7.40; Al -6.32 0.40 7.40; Al -6.32 0.40 -7.40; Rh 2.10 -0.45 9.83; Rh 2.10 -0.45 -9.83; Rh -2.11 -0.45 9.83; Rh -2.11 -0.45 -9.83; Al 2.10 2.12 9.84; Al 2.10 2.12 -9.84; Al -2.11 2.12 9.84; Al -2.11 2.12 -9.84; Al 2.10 -3.04 9.84; Al 2.10 -3.04 -9.84; Al -2.11 -3.04 9.84; Al -2.11 -3.04 -9.84; Al -0.01 0.41 11.05; Al -0.01 0.41 -11.05; Rh -0.01 -2.17 11.00; Rh -0.01 -2.17 -11.00; Rh -0.01 2.99 11.00; Rh -0.01 2.99 -11.00; Rh 6.31 -0.45 9.83; Rh 6.31 -0.45 -9.83; Rh -6.33 -0.45 9.83; Rh -6.33 -0.45 -9.83; Al 4.20 0.41 11.05; Al 4.20 0.41 -11.05; Al -4.22 0.41 11.05; Al -4.22 0.41 -11.05; Rh 4.20 -2.17 11.00; Rh 4.20 -2.17 -11.00; Rh -4.22 -2.17 11.00; Rh -4.22 -2.17 -11.00; Al -0.01 -4.75 11.05; Al -0.01 -4.75 -11.05; Rh 2.10 1.29 12.27; Rh 2.10 1.29 -12.27; Rh -2.12 1.29 12.27; Rh -2.12 1.29 -12.27; Al 2.10 -1.30 12.30; Al 2.10 -1.30 -12.30; Al -2.12 -1.30 12.30; Al -2.12 -1.30 -12.30; Rh 2.10 -3.87 12.27; Rh 2.10 -3.87 -12.27; Al 2.10 3.86 12.30; Al 2.10 3.86 -12.30; Al -2.12 3.86 12.30; Al -2.12 3.86 -12.30; Rh -0.01 -0.44 13.40; Rh -0.01 -0.44 -13.40; Al -0.01 2.16 13.43; Al -0.01 2.16 -13.43; Al -0.01 -3.00 13.43; Al -0.01 -3.00 -13.43; Rh 6.31 1.29 12.27; Rh 6.31 1.29 -12.27; Rh 4.20 -0.44 13.40; Rh 4.20 -0.44 -13.40; Rh -4.22 -0.44 13.40; Rh -4.22 -0.44 -13.40; Rh -0.01 4.72 13.40; Rh -0.01 4.72 -13.40; Al 4.20 2.16 13.43; Al 4.20 2.16 -13.43; Al -4.22 2.16 13.43; Al -4.22 2.16 -13.43; Al 2.10 0.44 14.77; Al -2.12 0.44 14.77; Rh 2.10 -2.13 14.77; Rh -2.12 -2.13 14.77; Rh 2.10 3.03 14.77; Rh -2.12 3.03 14.77; Al 6.31 0.44 14.77; Al -6.33 0.44 14.77"}, "run_times": ["relaxations with the learned potential PET-MAD, which propose the guest's sites, 3 runs (128 to 192 atoms): 115 to 443 s each on 16 vCPUs (AMD EPYC).", "r²SCAN relaxation, 12 runs (128 to 193 atoms): 104 to 675 s each on 8 vCPUs (AMD EPYC, Intel Xeon).", "r²SCAN single point, with a search for lower electronic states, in the DFT code (128 atoms): 32 s on one H100.", "r²SCAN single point, with a search for lower electronic states, in the DFT code, 12 runs (129 to 193 atoms): 29 to 70 s each on one H200.", "PBEsol stresses of the perfect crystal, for its lattice, in the DFT code (2 atoms): 10 s on 16 vCPUs (AMD EPYC).", "PBEsol single point, with a search for lower electronic states, in the DFT code, 7 runs (128 to 193 atoms): 21 to 33 s each on one H200.", "RPBE stresses of the perfect crystal, for its lattice, in the DFT code (2 atoms): 8 s on 16 vCPUs (AMD EPYC).", "RPBE single point, with a search for lower electronic states, in the DFT code, 7 runs (128 to 193 atoms): 19 to 37 s each on one H200.", "r²SCAN relaxation (192 atoms): 16 s on one H100.", "r²SCAN relaxation, 5 runs (192 to 193 atoms): 15 to 31 s each on one H200."]}